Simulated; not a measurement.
{"formula": "CsRuH2Cl8", "space_group": "C2/m", "property": "band gap", "method": {"name": "HSE06, without phonons or spin–orbit coupling", "program": "dft", "known_error": "In our one test on a magnet of a 4d or 5d metal HSE06's gap was about 2 eV wider than the measured one, and in 44 magnetic insulators of 3d metals it missed by 0.7 eV on average."}, "notes": ["Whether the gap is direct is judged in the zone of the magnetic cell, which is twice as large as the crystal's primitive cell and folds its bands.", "The remaining notes are on the crystal's structure and ground state.", "r²SCAN+rVV10 can choose the wrong magnetic order, or give one to a crystal that really has none."], "caution": "The crystal's structure or ground state is in some doubt; see the notes after the results.", "values": {"band_gap_eV": 1.72, "gap_type": "direct", "least_direct_gap_eV": 1.72}, "structure": {"cell": {"a": 10.468, "b": 6.725, "c": 9.126, "beta": 105.61}, "sites": [["Cs", "2a", 0, 0, 0], ["Ru", "2c", 0, 0, 0.5], ["H", "4i", 0.2882, 0, 0.7662], ["Cl", "4i", 0.2252, 0, 0.5224], ["Cl", "4i", 0.3274, 0, 0.9159], ["Cl", "8j", 0.0307, 0.2448, 0.6827]], "relaxed_in": "r²SCAN+rVV10", "starting_structure": "a calculated one from the Alexandria database"}, "ground_state": {"method": "r²SCAN+rVV10", "program": "dft", "energy_above_hull_meV_per_atom": 17, "band_gap_eV": 0.91, "magnetic_order": "antiferromagnetic"}, "notes_on_the_results": {"notes": ["The remaining notes are on the crystal's structure and ground state.", "A non-collinear magnetic order, of which none was calculated, is likely to be lower.", "The ground state leaves out spin–orbit coupling, which is strong on Ru, and can change or remove the moments, and with them the order and any gap."]}, "run_times": {"this_property": ["HSE06 single point with band energies (24 atoms, 18 k-points, bands at 8 k-points, spin-polarised): 94 s on 32 vCPUs (Intel Xeon)."]}}